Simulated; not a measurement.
{"material": "A free film of cubic (fluorite, Fm-3m) CeO2 with (100) faces, 6 layers of cations thick, at its crystal's own lattice, with 1 × (O replaced by 2 F) on each face of the cell", "series": ["A free film of cubic (fluorite, Fm-3m) CeO2 with (100) faces, 6 layers of cations thick, at its crystal's own lattice, with both faces ended alike. What changes is the ending."], "method": "Plane-wave PAW DFT in VASP 6.6.1, with static nuclei and a 600 eV cutoff, on a neutral periodic film of Ce12O22F4 with 14 Å of vacuum and a dipole correction. It was cut from the crystal's r²SCAN+rVV10 structure (indexed on a cell of 5.427, 5.427 and 5.427 Å at 90.0°, 90.0° and 90.0°), with a face of 5.427 × 5.427 Å at 90.0°. Energies are on a 2×2 k-mesh that is shifted off Γ. Levels are on a 2×2 one with Γ, which can miss a band's edge, and so are HSE06's energies, as differences from r²SCAN+rVV10's. One-shot HSE06 is HSE06's energy and levels on r²SCAN+rVV10's orbitals, without self-consistency. There is no vibrational energy, substrate or electrode. The learned potential PET-MAD, with an electrostatic term of ours, relaxed 572 arrangements of a face on 2 cuts of the crystal, with the inside held, and then 53 whole films. With its steps, r²SCAN+rVV10 relaxed 3 structures, and this is the lowest that keeps the phase. The others ended +0.00 and +0.07 eV from it. No larger cell was searched, and no other phase unless the film fell into it. Every atom was free, with no symmetry. The other functionals' values are single points on that structure and on its crystal's. By our own marks, a film keeps its phase if at most a twentieth of its middle layers' bonds break, as few are new, and as vectors they lie within 0.35 Å of the crystal's on average. A bond that moves by over 1.2 Å counts as broken.", "known_errors": ["We have no measured energy for this sort of ending.", "The crystals' ionisation energies in HSE06, one-shot or self-consistent, against 9 from photoemission on oxides and GaN: 7% off on average (our mark is 10%), and 3 are too large in size; the changes between them are 71% off (mark 50%), and 24 of 27 go the right way. This missed our marks.", "A search with twice the effort, from another seed, found a lower form, by over 0.02 J/m², in 3 of 34 films with an ending or moved ions that keep their phase. The largest gain was 0.09 J/m², or 8% of their mean surface energy.", "The records give the forms so found, but a film with no such start may have missed as much.", "In PBEsol, Quantum ESPRESSO's energies for each area differ from VASP's by 1.1% on average, in 82 of our bare films.", "On average over the 20 of our bare CeO2 films that had both, one-shot HSE06 differs from self-consistent HSE06 by 1.1% in the energy for each area, -0.05 eV (-0.7%) in the ionisation energy and +1.02 eV (+32.1%) in the gap."], "thickness_at_the_crystal's_density_nm": 1.63, "r²SCAN+rVV10_phase": "Of the 48 bonds that its middle has as cut, it has broken 0, and it has made 0 new. As vectors they lie 0.04 Å from the crystal's. The coordination there is 8.0. So it keeps its phase.", "energies": {"about": "The film's energy over that of its crystal and the gases, for the area of its two faces, so it's their mean. The cell takes up 4 HF and gives off 2 H2O, as free molecules at 0 K.", "surface_energy_J_per_m2": {"r²SCAN+rVV10": 0.395, "r²SCAN": 0.204, "PBEsol": 0.272, "LDA": 0.351, "one-shot HSE06": 0.16, "HSE06": 0.176, "spread_as_percent_of_the_main_value": 59}, "the_compound's_usual_phase": "cubic (fluorite, Fm-3m)", "the_film's_energy_over_that_phase's_crystal_and_the_gases_meV_per_cation": {"r²SCAN+rVV10": 121.1, "r²SCAN": 62.6, "PBEsol": 83.3, "LDA": 107.6, "one-shot HSE06": 49.0, "HSE06": 53.8}, "coverage": "3.40 × (O replaced by 2 F) per nm²", "energy_of_the_change_from_the_bare_film_eV": {"for": "each (O replaced by 2 F)", "r²SCAN+rVV10": -2.801, "r²SCAN": -2.701, "PBEsol": -2.512, "LDA": -2.871, "one-shot HSE06": -2.482, "HSE06": -2.494, "methods_agree_on_the_sign": "yes"}}, "r²SCAN+rVV10_stress": {"about": "The film's stress beyond its crystal's, as the mean of its two faces. It's positive where a face would shrink, and x is along the cell's first axis.", "surface_stress_N_per_m": {"xx": -0.05, "yy": -0.05, "xy": 0.0}}, "levels_eV": {"the_top's_vacuum_over_the_bottom's": {"r²SCAN+rVV10": 0.01, "r²SCAN": 0.01, "PBEsol": 0.01, "LDA": 0.01, "HSE06": 0.01}, "about_the_edges": "Against the vacuum beside each face. The film's own edges are its last filled and first empty levels, wherever in the film they lie. The crystal's edges are those of the bulk, placed by the mean potential at the middle layers' cations, so they leave out surface states and confinement.", "the_film's_own_edges": {"r²SCAN+rVV10": {"top": {"ionisation_energy": 7.99, "electron_affinity": 5.79}, "bottom": {"ionisation_energy": 7.98, "electron_affinity": 5.78}, "gap": 2.2}, "one-shot HSE06": {"top": {"ionisation_energy": 8.49, "electron_affinity": 4.05}, "bottom": {"ionisation_energy": 8.48, "electron_affinity": 4.05}, "gap": 4.44}, "HSE06": {"top": {"ionisation_energy": 8.69, "electron_affinity": 5.14}, "bottom": {"ionisation_energy": 8.68, "electron_affinity": 5.13}, "gap": 3.54}}, "the_crystal's_edges": {"r²SCAN+rVV10": {"top": {"ionisation_energy": 7.99, "electron_affinity": 5.8}, "bottom": {"ionisation_energy": 7.99, "electron_affinity": 5.8}, "gap": 2.19}, "one-shot HSE06": {"top": {"ionisation_energy": 8.54, "electron_affinity": 4.09}, "bottom": {"ionisation_energy": 8.53, "electron_affinity": 4.08}, "gap": 4.46}, "HSE06": {"top": {"ionisation_energy": 8.68, "electron_affinity": 5.17}, "bottom": {"ionisation_energy": 8.67, "electron_affinity": 5.16}, "gap": 3.51}}, "change_in_the_crystal's_ionisation_energy_from_the_bare_film_as_the_faces'_mean": {"r²SCAN+rVV10": 0.42, "one-shot HSE06": 0.41, "HSE06": 0.37, "methods_agree_on_the_sign": "yes"}}, "r²SCAN+rVV10_structure": {"about": "Coordinations are Hoppe's effective ones, with their weighted bond lengths. An anion's charge is Bader's, with its hydrogens'. A face's anions are those down to 1.2 Å under its outer layer of cations.", "space_group_within_0.05_A": "P2_1", "its_cut_leaves_two_like_faces": true, "the_crystal": {"coordination": 8.0, "bond_A": 2.35, "bader_charge_e": 2.38, "anions": ["8 O on 4 cations at 2.35 Å, -1.19 e"]}, "layers_of_cations_from_the_top": {"coordination": [6.5, 7.8, 8.0, 8.0, 7.8, 6.5], "bond_A": [2.276, 2.345, 2.349, 2.349, 2.345, 2.275], "bader_charge_e": [2.42, 2.38, 2.38, 2.38, 2.38, 2.42]}, "spacings_between_them_A": [2.715, 2.718, 2.714, 2.718, 2.715], "their_changes_from_the_crystal's_percent": [0.1, 0.2, 0.0, 0.2, 0.0], "each_face's_anions_and_any_foreign_ones_inside": {"top": ["2 F on 2 cations at 2.31 Å, -0.73 e", "1 O on 2 cations at 2.09 Å, -1.00 e", "1 O on 4 cations at 2.42 Å, -1.21 e"], "bottom": ["2 F on 2 cations at 2.31 Å, -0.73 e", "1 O on 2 cations at 2.09 Å, -1.00 e", "1 O on 4 cations at 2.42 Å, -1.21 e"]}, "cell_A": [[5.427, 0.0, 0.0], [0.0, 5.427, 0.0], [0.0, 0.0, 29.9]], "fractional_positions": {"F": "0.6905 0.3149 0.7664; 0.3152 0.6904 0.7664; 0.3043 0.8157 0.2336; 0.6789 0.1905 0.2336", "O": "0.8286 0.8285 0.7592; 0.2546 0.2546 0.6902; 0.7550 0.2427 0.6798; 0.2426 0.7551 0.6798; 0.7402 0.7403 0.6782; 0.2467 0.2469 0.5933; 0.7464 0.2481 0.5901; 0.2478 0.7466 0.5901; 0.7477 0.7480 0.5897; 0.2471 0.2473 0.5011; 0.2467 0.7473 0.4999; 0.7471 0.2472 0.4999; 0.7468 0.7472 0.4988; 0.2462 0.2480 0.4102; 0.2477 0.7481 0.4098; 0.7461 0.2466 0.4098; 0.7473 0.7469 0.4067; 0.2542 0.2403 0.3217; 0.2391 0.7427 0.3201; 0.7518 0.2554 0.3201; 0.7396 0.7550 0.3098; 0.1654 0.3291 0.2406", "Ce": "0.9896 0.5272 0.7270; 0.5272 0.9896 0.7270; 0.4945 0.4946 0.6364; 0.9994 0.9995 0.6361; 0.9954 0.4990 0.5453; 0.4987 0.9957 0.5453; 0.4953 0.4957 0.4546; 0.9985 0.9990 0.4546; 0.9947 0.4996 0.3638; 0.4997 0.9946 0.3635; 0.4668 0.4899 0.2729; 0.0046 0.0277 0.2729"}}, "run_times": ["a crystal's r²SCAN+rVV10 relaxation in VASP, with steps from PET-MAD (12 atoms): 352 s on 16 vCPUs (AMD EPYC).", "a search of the faces with the learned potential PET-MAD, 6 runs (36 to 38 atoms): 116 to 826 s each on 16 vCPUs (AMD EPYC, Intel Xeon).", "a film's r²SCAN+rVV10 relaxation in VASP, with steps from PET-MAD, 7 runs (36 to 38 atoms): 1,110 to 2,330 s each on 16 vCPUs (AMD EPYC, Intel Xeon).", "relaxations with the learned potential PET-MAD, 3 runs (36 to 38 atoms): 21 to 37 s each on 8 vCPUs (AMD EPYC).", "a film's single points in VASP, in r²SCAN+rVV10, r²SCAN, PBEsol and the LDA, with Bader's charges by critic2, 2 runs (36 to 38 atoms): 748 to 908 s each on 16 vCPUs (AMD EPYC).", "a film's one-shot HSE06 single point in VASP, after one in r²SCAN+rVV10, 2 runs (36 to 38 atoms): 349 to 371 s each on 16 vCPUs (AMD EPYC, Intel Xeon).", "a film's HSE06 single point in VASP, after one in r²SCAN+rVV10, 2 runs (36 to 38 atoms): 1,993 to 3,882 s each on 32 vCPUs (AMD EPYC).", "a crystal's single points in VASP, in r²SCAN+rVV10, r²SCAN, PBEsol and the LDA, with Bader's charges by critic2 (12 atoms): 243 s on 8 vCPUs (AMD EPYC).", "a crystal's one-shot HSE06 single point in VASP, after one in r²SCAN+rVV10, 2 runs (12 atoms): 156 to 158 s each on 8 vCPUs (AMD EPYC).", "a crystal's HSE06 single point in VASP, after one in r²SCAN+rVV10 (12 atoms): 1,001 s on 16 vCPUs (AMD EPYC).", "a crystal's single points in VASP, in r²SCAN+rVV10, r²SCAN, PBEsol and the LDA, with Bader's charges by critic2 (12 atoms): 230 s on 16 vCPUs (AMD EPYC).", "a crystal's HSE06 single point in VASP, after one in r²SCAN+rVV10 (12 atoms): 1,043 s on 32 vCPUs (AMD EPYC).", "a molecule's r²SCAN+rVV10 relaxation in VASP, and its single points in the other functionals, 2 runs (2 to 3 atoms): 457 to 496 s each on 16 vCPUs (AMD EPYC)."]}